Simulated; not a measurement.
{"formula": "Gd4PdGa12", "space_group": "Im-3m", "property": "Mössbauer parameters", "of": {"nucleus": "155Gd"}, "method": {"name": "r²SCAN", "program": "dft", "known_error": "In our tests its isomer shifts missed 17 measured ones by 0.02 mm/s on average, of a range of 0.7."}, "notes": ["The parameters are for atoms at rest. Velocities are for the γ ray of 86.5 keV. The coupling is eQVzz, for the ground level's tabulated quadrupole moment Q of +1270 mb (Stone, IAEA, INDC(NDS)-0833, 2021).", "The isomer shift is against a source in SmPd₃, from the density at the nucleus by a straight line that is fitted to the measured shifts of 17 sites. Thirteen of those sites are in closely related silicides, and none is in an oxide. In our tests on three metals, Vzz was 0.4 to 1.6 times the measured one.", "Spin–orbit coupling is left out, which can move the gradients at and beside Gd. In our tests it moved some heavy elements' by next to nothing, and Bi's in Bi₂Se₃ by over half.", "The gradients are those of the magnetic state, whose order, uneven filling of the orbitals or slight distortion can give a site a gradient or an asymmetry that the structure's symmetry forbids.", "The remaining notes are on the crystal's structure and ground state.", "r²SCAN can choose the wrong magnetic order in a metal."], "values": {"sites": {"Gd": {"isomer_shift_mm_per_s": 0.58, "quadrupole_coupling_mm_per_s": 3.49, "Vzz_1e21_V_per_m2": 7.92, "asymmetry": 0.0, "Vzz_axis": "along ⟨111⟩"}}}, "structure": {"cell": {"a": 8.617}, "sites": [["Gd", "8c", 0.25, 0.25, 0.25], ["Pd", "2a", 0, 0, 0], ["Ga", "12d", 0.25, 0, 0.5], ["Ga", "12e", 0.2977, 0, 0]], "relaxed_in": "r²SCAN", "starting_structure": "a calculated one from the Materials Project"}, "ground_state": {"method": "r²SCAN", "program": "dft", "energy_above_hull_meV_per_atom": 0, "magnetic_order": "antiferromagnetic"}, "notes_on_the_results": {"notes": ["No hyperfine field is given, since in our tests at Eu and Gd its contact part was 3 to 8 times the whole measured field."]}, "run_times": {"this_property": ["r²SCAN single point with electric field gradients, 2 runs (17 atoms, spin-polarised): 75 s (7×7×7 k-mesh) and 4.1 min (9×9×9 k-mesh) on 16 vCPUs (Intel Xeon)."]}}